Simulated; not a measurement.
{"material": "amorphous Ge₃₇Se₅₇Te₆", "family": "selector and phase-change alloys", "design": {"base": "Se", "second": "Ge", "second_percent": 37, "third": "Te", "third_percent": 6, "fourth": null, "fourth_percent": 0}, "nominal_atomic_percent": {"Ge": 37.0, "Se": 57.0, "Te": 6.0}, "method": "One cell of this glass, which learned potentials quenched from the melt and DFT then relaxed. One cell's values scatter about the glass's. The melts were cooled under a load, which was chosen to bring six trial glasses near their measured densities. So fast a quench leaves more disorder than a real glass has, and the composition may really crystallise or unmix. VASP then calculated the cells in r²SCAN+rVV10 at one k-point, without spin. A cell counts as relaxed if no force is over 0.15 eV/Å. A learned potential proposes how the ions follow a strain or a field, and directions in which it slides are pinned. That can leave one cell's modulus a fifth too high. The moduli are Voigt's averages, an upper bound. Neighbours are counted within 0.4 Å of the sum of their covalent radii but not across four-membered rings, and their means are over the atoms. The mean bond length averages each kind of bond's median. The formation energy is from the elements' crystals and molecules, whose runs had their own cutoff and k-meshes, with no correction. The electrons' responses are plain r²SCAN's. The spectrum is of independent electrons on a finer mesh, with the empty bands raised by HSE06's shift. Tauc's line is fitted where α is 100,000 to 400,000 per cm. The index is at 1550 nm, from that spectrum alone. The index leaves out the defects' absorption, below the Tauc gap or under 0.25 eV in r²SCAN. A nearly gapless cell's index can be a fifth from the others'.", "check_against_measurements": {"summary": "Against measurements on chalcogenide films and glasses, this method's mean error, and its root-mean-square error in a change, were: density 3% low and 4% (32 cases, and 1 with no value); Young's modulus 14% low and 20% (32 cases); index 7% high and 11% (18 cases); dielectric constant κ 4% high and 24% (8 cases, and 2 with no value); Tauc gap 22% low and 29% (27 cases). Over amorphous materials of all sorts, they were 1% high and 2% for 50 bond lengths, and 1% high and 13% for 53 coordination numbers. Between like materials the Tauc gap did no better than predicting no change. There were too few cases to judge dielectric constant κ. No formation energy or thermal conductivity was compared.", "properties": {"density": {"bar": "met", "least_change_taken_as_resolved": "10%"}, "Young's modulus": {"bar": "missed, with an error in a change of 20%, against a bar of 13% and 44% for predicting no change", "least_change_taken_as_resolved": "22%"}, "refractive index": {"bar": "missed, with an error in a change of 11%, against a bar of 3.5% and 22% for predicting no change", "least_change_taken_as_resolved": "13%"}, "mean bond length": {"bar": "missed, with an error in a change of 2.7% among films, against a bar of 2% and 22% for predicting no change", "least_change_taken_as_resolved": "4%"}, "mean coordination number": {"bar": "missed, with an error in a change of 13% (15% among films), against a bar of 10% and 69% for predicting no change", "least_change_taken_as_resolved": "17%"}}, "failed": {"Tauc gap, between like materials": "an error in a change of 29%, against a bar of 9% and 24% for predicting no change"}}, "atoms_in_the_cell": {"Ge": 37, "Se": 57, "Te": 6}, "density_g_per_cm3": 4.415, "youngs_modulus_gpa": 19.425, "mean_coordination": 2.74, "mean_bond_length_angstrom": 2.419, "formation_energy_ev_per_atom": -0.173, "bulk_modulus_gpa": 15.889, "shear_modulus_gpa": 7.493, "failures": [], "structure_from_the_learned_potential": {"cubic_cell_side_angstrom": 14.321, "positions_angstrom": {"Ge": [[3.076, 1.278, 0.736], [5.358, 6.608, 13.181], [12.662, 4.058, 14.209], [10.004, 6.387, 10.829], [7.029, 13.516, 11.273], [0.78, 12.83, 1.295], [10.392, 2.009, 7.571], [7.524, 11.723, 8.053], [3.722, 2.152, 4.582], [6.369, 5.316, 9.794], [9.664, 4.687, 4.477], [12.526, 13.455, 7.715], [6.986, 9.155, 11.329], [1.46, 12.318, 8.641], [13.395, 8.992, 8.574], [12.215, 6.279, 2.579], [2.095, 4.378, 13.235], [4.837, 4.282, 2.204], [12.07, 0.6, 0.998], [11.19, 3.506, 10.851], [3.916, 8.127, 3.903], [11.697, 0.652, 4.587], [14.247, 10.88, 13.313], [2.845, 4.386, 9.377], [8.291, 3.194, 7.204], [4.25, 11.771, 9.724], [6.879, 2.708, 5.132], [11.73, 3.224, 4.613], [12.864, 9.119, 11.038], [8.959, 13.969, 13.672], [6.376, 8.524, 1.876], [6.202, 0.437, 1.667], [1.862, 1.761, 7.991], [1.456, 8.303, 5.635], [4.591, 11.808, 2.944], [8.209, 10.445, 4.671], [10.054, 9.613, 6.873]], "Se": [[8.636, 5.394, 6.518], [2.159, 10.825, 10.343], [2.253, 6.505, 4.255], [13.235, 11.365, 1.077], [5.841, 4.618, 12.002], [6.876, 12.101, 5.788], [3.632, 5.796, 0.366], [8.511, 14.256, 1.701], [7.893, 10.311, 2.312], [7.324, 7.232, 0.088], [11.158, 2.763, 1.232], [2.6, 3.125, 2.72], [10.528, 10.908, 4.93], [10.618, 8.5, 11.707], [6.052, 7.106, 3.752], [13.545, 13.865, 5.564], [7.949, 7.154, 9.705], [11.362, 13.486, 2.75], [11.61, 7.94, 7.374], [0.96, 3.961, 7.983], [9.502, 4.509, 12.21], [2.064, 0.919, 5.739], [10.751, 1.371, 9.836], [3.517, 9.572, 5.716], [11.476, 5.327, 9.327], [11.473, 6.056, 0.306], [1.978, 5.662, 11.257], [0.515, 4.643, 0.693], [14.006, 11.146, 7.413], [7.262, 13.904, 8.921], [0.397, 0.102, 9.181], [9.673, 11.023, 8.745], [2.606, 2.189, 12.776], [5.694, 0.647, 4.118], [12.334, 3.177, 6.919], [4.683, 8.438, 11.877], [4.734, 13.053, 11.636], [8.379, 11.964, 12.462], [11.293, 14.036, 13.271], [13.472, 4.569, 3.732], [12.82, 11.454, 11.468], [4.943, 13.003, 0.762], [3.739, 2.165, 9.385], [7.979, 3.56, 3.197], [5.919, 10.117, 9.06], [5.457, 2.39, 0.535], [13.666, 8.112, 2.286], [13.152, 3.088, 12.114], [4.868, 3.91, 5.664], [10.214, 6.854, 3.707], [9.964, 0.113, 6.175], [3.599, 12.88, 7.719], [8.037, 8.583, 6.131], [7.199, 3.145, 9.269], [7.677, 1.18, 12.37], [1.859, 12.245, 13.561], [0.09, 0.812, 1.224]], "Te": [[1.033, 7.423, 8.074], [4.437, 6.22, 8.359], [13.749, 9.44, 4.433], [2.083, 12.531, 3.483], [0.334, 8.373, 12.76], [3.889, 9.463, 1.569]]}}, "structure_relaxed_by_dft": {"cubic_cell_side_angstrom": 14.409, "positions_angstrom": {"Ge": [[3.174, 1.457, 1.09], [5.243, 6.656, 13.214], [12.745, 4.186, 14.277], [9.941, 6.426, 11.073], [7.133, 13.254, 11.499], [0.74, 12.939, 1.001], [10.448, 2.137, 7.599], [7.491, 11.501, 8.167], [3.776, 1.34, 4.202], [6.359, 5.289, 9.876], [9.645, 4.987, 4.514], [13.291, 13.65, 7.31], [6.906, 9.16, 11.382], [1.782, 12.468, 8.559], [13.162, 9.239, 8.379], [12.217, 6.478, 2.554], [2.151, 4.533, 13.359], [4.27, 4.34, 2.952], [12.25, 0.69, 0.963], [11.172, 3.556, 10.972], [3.779, 8.313, 3.84], [11.901, 1.002, 4.607], [14.227, 10.848, 13.244], [2.811, 4.368, 9.466], [8.291, 3.252, 7.172], [4.341, 11.6, 10.002], [7.051, 2.652, 5.03], [11.661, 3.528, 4.635], [12.879, 8.856, 10.962], [9.116, 14.084, 13.711], [6.283, 8.699, 1.802], [6.483, 0.515, 2.006], [2.087, 1.66, 8.1], [1.287, 8.308, 5.658], [4.483, 12.032, 3.06], [8.105, 10.437, 4.718], [9.976, 9.363, 6.836]], "Se": [[8.717, 5.499, 6.65], [2.148, 10.759, 10.198], [2.124, 6.655, 4.082], [13.255, 11.509, 0.925], [5.782, 4.629, 12.09], [6.668, 11.908, 5.961], [3.533, 6.033, 0.306], [8.777, 0.095, 1.593], [7.846, 10.425, 2.341], [7.216, 7.414, 0.004], [11.321, 2.84, 1.231], [2.191, 2.942, 2.964], [10.408, 10.905, 5.019], [10.591, 8.506, 11.915], [5.905, 7.271, 3.665], [14.072, 0.699, 5.453], [7.916, 7.145, 9.855], [11.765, 13.757, 2.864], [11.504, 7.707, 7.336], [1.117, 3.807, 7.864], [9.48, 4.476, 12.39], [2.651, 0.408, 6.199], [10.852, 1.46, 9.857], [3.341, 9.633, 5.727], [11.399, 5.425, 9.518], [11.432, 6.11, 0.313], [1.808, 5.618, 11.264], [0.48, 4.827, 0.642], [0.544, 11.754, 6.744], [7.339, 13.657, 9.156], [0.577, 0.073, 9.261], [9.621, 10.725, 8.776], [2.853, 2.348, 13.174], [6.905, 0.359, 4.377], [12.205, 3.576, 6.974], [4.585, 8.386, 11.802], [5.027, 12.359, 12.114], [8.738, 11.963, 12.654], [11.433, 14.228, 13.319], [13.448, 4.829, 3.764], [12.863, 11.281, 11.365], [5.179, 13.23, 1.006], [3.767, 2.201, 9.7], [7.971, 3.909, 3.215], [5.865, 9.911, 9.095], [5.53, 2.604, 1.313], [13.593, 8.385, 2.257], [13.174, 3.179, 12.187], [4.789, 3.401, 5.334], [10.204, 7.115, 3.65], [10.252, 0.218, 6.186], [4.064, 13.164, 8.25], [7.925, 8.451, 5.998], [7.365, 3.195, 9.353], [7.518, 0.963, 12.469], [1.814, 12.171, 13.434], [0.152, 0.813, 0.537]], "Te": [[0.73, 7.429, 8.005], [4.45, 6.093, 8.36], [13.676, 9.518, 4.513], [1.892, 12.721, 3.297], [0.206, 8.332, 12.942], [3.84, 9.756, 1.557]]}}, "run_times": ["melt and quench on a learned NEP in LAMMPS, and an anneal on PET-MAD-S 1.6, 6 runs (100 atoms): 1,077 to 1,268 s each on 4 vCPUs (AMD EPYC).", "r²SCAN+rVV10 relaxation in VASP, 6 runs (100 atoms): 302 to 1,131 s each on 16 vCPUs (AMD EPYC).", "r²SCAN response to a field in VASP, 4 runs (100 atoms): 936 to 2,833 s each on 16 vCPUs (AMD EPYC, Intel Xeon).", "r²SCAN+rVV10 force constants in VASP, 4 runs (100 atoms): 511 to 644 s each on 16 vCPUs (AMD EPYC).", "r²SCAN+rVV10 elastic constants in VASP, 6 runs (100 atoms): 714 to 2,853 s each on 16 vCPUs (AMD EPYC).", "HSE06 levels in VASP, 4 runs (100 atoms): 170 to 334 s each on 16 vCPUs (AMD EPYC, Intel Xeon).", "r²SCAN optical spectrum in VASP, 4 runs (100 atoms): 442 to 836 s each on 16 vCPUs (AMD EPYC)."]}